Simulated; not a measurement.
{"material": "amorphous SiO₂/largely crystalline HfO₂ with an oxide layer of Ac, at 10.9×10¹⁴ cations/cm²", "family": "thinner and thicker dipole layers between amorphous silica and largely crystalline hafnia", "design": {"dopant": "Ac", "codopant": null, "share": 50, "cations": 12}, "added_cations_1e14_per_cm2": {"Ac": 10.88}, "method": "Learned potentials made this structure. NEP89 quenched the two films, and PET-MAD relaxed them, and then, with every mass set to 25 u, melted the middle of the stack at 5000 K, held it at 3200 K for 4.5 ps, cooled it to 1400 K in 9 ps and then to 100 K, and relaxed it. r²SCAN at 500 eV (PAW, Γ point, dipole correction) then relaxed it for up to 12 steps, towards 0.12 eV/Å. Atoms tagged 0 stayed where the potentials put them, and those tagged 2 moved as one body. The undoped stacks' and crystalline oxides' values were calculated beforehand in the DFT code, with the same PAW files. A threshold shift is the vacuum step of a blank, which is the same stack with a layer of HfO₂, less this stack's. The blank's layer has as many cations as this one. What HSE06 adds to the blank is taken from a blank with eight. No cell was tested for whether bonds still join the silica to the hafnia.", "check_against_measurements": "At this dose the method failed its check. With La, Al and Y, mean shifts from the blank were 0.37 V off, where predicting no shift gives 0.29, though the three came out in the measured order. From the stack with no layer, which wasn't the check's zero, they were 0.20 V off. The measured values were interpolated or scaled from other doses, and the other elements and quantities are unchecked at this one. No measured shift was compared for Ac.", "limits": "There is no silicon channel, gate metal or fixed charge, and the layer was put at the interface by hand. The potentials have no explicit long-range electrostatics. PET-MAD's energies favour large dipoles more than r²SCAN's do, so it probably exaggerates differences between layers. The slab's free faces can set its gap. The melt's height is fixed by an assumed volume for each oxide, which the added thickness mostly repeats.", "note": "This is one small glass. Its step scatters from glass to glass by 0.6 to 1.2 V, depending on the layer, so only the mean of many is a prediction. A state's shares are as the DFT code divides it among the atoms, and another division would give other shares.", "zero_of_the_shifts": "The blank only adds HfO₂ to HfO₂, which should shift nothing, yet its vacuum step lies 0.41 ± 0.05 V from that of the stack with no layer, for an unknown cause. So the zero of these shifts is unsure by about that much, and those from the blank were mostly more negative than the measured ones.", "threshold_shift_of_all_cells_V": {"mean": -0.761, "standard_error": 0.081, "cells": 127, "mean_from_the_stack_with_no_layer": -0.349}, "r2SCAN": {"vacuum_step_hafnia_less_silica_eV": -0.316, "slab_gap_eV": 3.462, "highest_filled_state_shares": {"O": 0.88, "Si": 0.0, "Hf": 0.02, "Ac": 0.09}, "lowest_empty_state_shares": {"O": 0.7, "Si": 0.24, "Hf": 0.0, "Ac": 0.06}, "threshold_shift_V": -1.121, "largest_force_left_eV_per_angstrom": 0.097, "dopants": {"Ac": {"effective_coordination_number": 5.7, "oxygen_bond_angstrom": 2.542, "share_of_its_oxygens_on_Si": 0.45, "share_of_its_oxygens_on_Hf": 0.42}}, "Si_O_Si_bridges": 40, "oxygens_on_one_Si": 15, "O_O_bonds": 0}, "structure_from_the_learned_potentials": {"cell_angstrom": [10.5, 10.5, 31.0], "elements": "O O O O Si O Si O O O O O Si O O Si Si Si O Si Si O O O Si O Si O O Si O O O Si O O O O O Si Si O O Si O O O O O Si Si O O O O O O Si Si O Si O O O Si Si O O Si O O Si O Hf Hf O O O O O O O O O O O O Hf O O Hf Hf O O O Hf Hf O O Hf O Hf Hf O Hf Hf Hf Hf O O Hf O Hf O O O O O O O O O O Hf O O O O Hf Hf Hf Hf O O O O Hf O Hf O O Hf O O Ac Ac O O O Ac O Ac O O Ac Ac O Ac Ac O O O O O Ac Ac O Ac O O O O O Ac", "tags": "010011110010000101000110111100010010000011101100100010111111000110101101212112222211122112221222111211121121112222121111211121222112122222212111111111111111111111111111111111", "positions_angstrom": [[7.958, 3.794, 7.381], [6.394, 8.505, 9.643], [5.118, 6.359, 5.081], [9.864, 5.05, 5.83], [4.154, 0.005, 10.228], [0.875, 2.682, 9.551], [3.126, 4.844, 10.707], [4.779, 7.569, 15.262], [9.252, 0.925, 7.532], [0.346, 1.408, 5.399], [4.497, 4.171, 11.321], [6.62, 9.999, 7.395], [1.799, 3.466, 8.343], [5.679, 4.941, 7.17], [5.818, 0.955, 5.222], [1.287, 8.913, 9.564], [1.825, 1.175, 6.077], [4.065, 6.564, 14.28], [1.164, 7.209, 6.288], [4.845, 2.131, 5.773], [5.746, 4.946, 5.537], [6.364, 3.787, 9.456], [9.66, 5.246, 13.498], [1.703, 10.051, 6.082], [1.17, 1.256, 10.357], [3.297, 7.391, 12.998], [6.962, 7.413, 10.675], [7.14, 3.898, 11.916], [5.318, 7.782, 7.411], [0.31, 5.913, 6.862], [3.46, 8.271, 5.736], [1.983, 4.48, 11.787], [8.858, 8.914, 8.561], [5.643, 9.071, 8.344], [2.658, 0.678, 10.174], [2.117, 8.838, 8.161], [7.311, 4.863, 5.072], [4.976, 3.59, 5.021], [1.847, 2.175, 7.365], [2.095, 8.552, 6.563], [9.371, 7.49, 9.082], [0.256, 7.722, 9.827], [8.391, 0.681, 10.1], [9.296, 1.217, 5.903], [7.22, 8.192, 12.052], [2.992, 4.102, 9.243], [4.357, 10.012, 8.662], [9.771, 6.56, 7.887], [8.354, 6.785, 10.097], [6.4, 3.652, 7.854], [5.002, 7.804, 5.811], [8.697, 2.614, 5.327], [3.31, 6.488, 10.552], [8.28, 0.032, 5.354], [0.372, 10.402, 9.522], [9.691, 8.805, 13.02], [1.987, 8.733, 11.013], [9.123, 0.022, 8.879], [8.137, 8.529, 13.368], [7.956, 7.394, 14.499], [6.719, 10.214, 5.758], [3.318, 1.574, 5.499], [5.481, 2.404, 7.283], [0.667, 1.474, 11.838], [5.546, 1.935, 15.54], [8.514, 4.124, 5.885], [5.152, 1.068, 10.78], [6.064, 8.851, 5.133], [6.053, 4.483, 10.891], [6.044, 6.117, 10.861], [1.253, 4.799, 7.594], [3.311, 7.87, 11.438], [6.314, 2.479, 24.156], [9.088, 9.248, 21.859], [7.778, 2.477, 25.548], [10.009, 0.735, 22.243], [7.414, 5.892, 20.131], [1.06, 5.98, 24.159], [1.061, 9.484, 24.155], [1.063, 2.483, 24.165], [9.036, 9.493, 23.958], [3.825, 7.733, 25.914], [9.366, 4.016, 17.378], [10.476, 2.512, 20.241], [8.318, 7.613, 18.072], [6.631, 4.225, 25.978], [3.788, 9.494, 23.959], [0.816, 0.502, 20.362], [0.253, 6.312, 16.459], [3.823, 4.231, 25.925], [5.201, 7.728, 24.449], [7.783, 5.976, 25.547], [9.716, 9.806, 19.963], [1.386, 7.732, 25.967], [9.039, 2.48, 23.966], [5.195, 0.73, 24.448], [6.086, 0.812, 20.603], [6.964, 5.724, 16.637], [7.297, 10.012, 21.306], [10.445, 0.733, 24.45], [7.556, 2.261, 20.59], [8.233, 5.601, 18.249], [3.38, 9.659, 21.837], [6.636, 7.728, 25.974], [3.579, 5.869, 21.724], [6.341, 4.171, 20.611], [7.783, 9.481, 25.544], [9.166, 2.662, 21.84], [7.779, 7.655, 21.934], [4.373, 7.783, 22.047], [2.533, 5.98, 25.544], [6.31, 9.479, 24.159], [2.532, 2.481, 25.553], [9.07, 4.232, 25.922], [4.905, 0.787, 22.348], [1.379, 0.73, 25.977], [7.806, 4.275, 22.032], [4.994, 4.231, 22.31], [10.24, 7.62, 22.314], [9.848, 5.592, 19.85], [9.07, 0.729, 25.923], [1.825, 4.223, 18.381], [4.809, 5.592, 20.138], [8.925, 6.028, 21.765], [6.628, 0.73, 25.973], [1.534, 0.353, 18.51], [3.821, 0.733, 25.921], [1.382, 4.234, 25.979], [10.448, 7.732, 24.446], [0.695, 4.421, 16.752], [1.024, 4.562, 20.255], [10.447, 4.229, 24.453], [2.066, 6.245, 20.551], [9.038, 5.982, 23.962], [9.075, 7.734, 25.915], [3.79, 5.977, 23.962], [2.532, 9.484, 25.543], [3.788, 2.485, 23.967], [5.195, 4.226, 24.453], [4.446, 9.978, 20.155], [6.312, 5.976, 24.162], [3.706, 2.55, 21.929], [2.452, 4.035, 21.659], [8.853, 2.263, 13.314], [0.614, 7.105, 14.192], [3.222, 3.483, 13.881], [9.036, 10.466, 16.724], [7.03, 2.462, 15.933], [5.026, 5.328, 13.846], [7.478, 4.8, 14.47], [2.792, 5.754, 14.972], [9.894, 3.695, 11.83], [1.684, 9.281, 21.041], [5.192, 0.437, 16.088], [8.211, 1.859, 17.978], [6.121, 7.969, 20.175], [4.823, 2.536, 20.204], [3.86, 0.959, 18.058], [4.723, 5.411, 17.547], [0.702, 9.098, 15.476], [1.205, 3.208, 15.28], [5.239, 7.618, 18.01], [7.606, 9.963, 13.961], [5.329, 2.122, 13.931], [10.48, 8.743, 17.74], [6.618, 8.678, 16.339], [4.39, 2.912, 16.258], [6.987, 1.16, 12.172], [6.74, 4.035, 18.608], [10.336, 4.317, 22.222], [2.416, 1.122, 21.511], [6.291, 0.521, 18.632], [4.35, 9.096, 11.152], [9.996, 0.445, 14.521]]}, "structure_after_r2SCAN": {"cell_angstrom": [10.5, 10.5, 31.0], "elements": "O O O O Si O Si O O O O O Si O O Si Si Si O Si Si O O O Si O Si O O Si O O O Si O O O O O Si Si O O Si O O O O O Si Si O O O O O O Si Si O Si O O O Si Si O O Si O O Si O Hf Hf O O O O O O O O O O O O Hf O O Hf Hf O O O Hf Hf O O Hf O Hf Hf O Hf Hf Hf Hf O O Hf O Hf O O O O O O O O O O Hf O O O O Hf Hf Hf Hf O O O O Hf O Hf O O Hf O O Ac Ac O O O Ac O Ac O O Ac Ac O Ac Ac O O O O O Ac Ac O Ac O O O O O Ac", "tags": "010011110010000101000110111100010010000011101100100010111111000110101101212112222211122112221222111211121121112222121111211121222112122222212111111111111111111111111111111111", "positions_angstrom": [[7.958, 3.794, 7.381], [6.436, 8.539, 9.612], [5.118, 6.359, 5.081], [9.864, 5.05, 5.83], [4.179, 0.066, 10.209], [0.872, 2.695, 9.519], [3.151, 4.934, 10.603], [4.861, 7.704, 15.053], [9.252, 0.925, 7.532], [0.346, 1.408, 5.399], [4.504, 4.268, 11.245], [6.62, 9.999, 7.395], [1.799, 3.466, 8.343], [5.679, 4.941, 7.17], [5.818, 0.955, 5.222], [1.297, 8.948, 9.57], [1.825, 1.175, 6.077], [4.145, 6.635, 14.16], [1.164, 7.209, 6.288], [4.845, 2.131, 5.773], [5.746, 4.946, 5.537], [6.359, 3.843, 9.436], [9.832, 5.361, 13.414], [1.703, 10.051, 6.082], [1.191, 1.288, 10.357], [3.346, 7.386, 12.862], [7.007, 7.473, 10.668], [7.181, 4.04, 11.857], [5.318, 7.782, 7.411], [0.31, 5.913, 6.862], [3.46, 8.271, 5.736], [1.975, 4.621, 11.639], [8.858, 8.914, 8.561], [5.643, 9.071, 8.344], [2.657, 0.687, 10.109], [2.117, 8.838, 8.161], [7.311, 4.863, 5.072], [4.976, 3.59, 5.021], [1.847, 2.175, 7.365], [2.095, 8.552, 6.563], [9.389, 7.501, 9.086], [0.285, 7.735, 9.807], [8.418, 0.734, 10.078], [9.296, 1.217, 5.903], [7.313, 8.273, 12.001], [3.029, 4.112, 9.169], [4.357, 10.012, 8.662], [9.771, 6.56, 7.887], [8.371, 6.781, 10.078], [6.4, 3.652, 7.854], [5.002, 7.804, 5.811], [8.697, 2.614, 5.327], [3.341, 6.571, 10.372], [8.28, 0.032, 5.354], [0.376, 10.421, 9.51], [9.82, 9.039, 12.791], [2.02, 8.775, 10.993], [9.134, 0.025, 8.893], [8.311, 8.71, 13.247], [8.249, 7.571, 14.385], [6.719, 10.214, 5.758], [3.318, 1.574, 5.499], [5.481, 2.404, 7.283], [0.763, 1.543, 11.844], [5.592, 2.1, 15.398], [8.514, 4.124, 5.885], [5.157, 1.167, 10.699], [6.064, 8.851, 5.133], [6.062, 4.583, 10.865], [6.032, 6.215, 10.806], [1.253, 4.799, 7.594], [3.366, 7.907, 11.336], [6.277, 2.785, 23.936], [9.07, 9.552, 21.638], [7.742, 2.783, 25.328], [10.015, 1.044, 22.061], [7.424, 6.158, 19.925], [1.024, 6.285, 23.939], [1.024, 9.79, 23.935], [1.026, 2.788, 23.945], [9.0, 9.798, 23.738], [3.788, 8.039, 25.694], [9.368, 4.293, 17.081], [10.457, 2.804, 20.015], [8.316, 7.863, 17.939], [6.594, 4.531, 25.758], [3.751, 9.8, 23.739], [0.811, 0.793, 20.156], [0.361, 6.549, 16.332], [3.786, 4.537, 25.705], [5.164, 8.034, 24.229], [7.746, 6.282, 25.327], [9.684, 10.14, 19.768], [1.349, 8.038, 25.747], [9.002, 2.786, 23.746], [5.158, 1.036, 24.228], [6.101, 1.096, 20.413], [6.968, 6.027, 16.469], [7.27, 10.323, 21.228], [10.408, 1.038, 24.23], [7.559, 2.531, 20.42], [8.248, 5.845, 18.039], [3.365, 9.949, 21.616], [6.599, 8.033, 25.754], [3.588, 6.158, 21.464], [6.357, 4.451, 20.373], [7.746, 9.787, 25.324], [9.172, 2.958, 21.617], [7.792, 7.946, 21.683], [4.355, 8.072, 21.834], [2.496, 6.285, 25.324], [6.273, 9.785, 23.939], [2.495, 2.787, 25.333], [9.034, 4.537, 25.701], [4.891, 1.095, 22.152], [1.342, 1.035, 25.757], [7.812, 4.567, 21.823], [4.995, 4.518, 22.103], [10.231, 7.916, 22.115], [9.869, 5.884, 19.64], [9.033, 1.035, 25.703], [1.793, 4.448, 18.18], [4.82, 5.864, 19.908], [8.919, 6.318, 21.52], [6.591, 1.036, 25.753], [1.54, 0.606, 18.339], [3.784, 1.038, 25.701], [1.346, 4.539, 25.759], [10.411, 8.038, 24.226], [0.73, 4.634, 16.517], [1.035, 4.85, 20.024], [10.41, 4.535, 24.233], [2.082, 6.53, 20.298], [9.001, 6.288, 23.742], [9.038, 8.039, 25.695], [3.754, 6.283, 23.742], [2.495, 9.79, 25.323], [3.751, 2.79, 23.747], [5.158, 4.532, 24.233], [4.435, 10.268, 19.966], [6.275, 6.281, 23.942], [3.71, 2.843, 21.688], [2.453, 4.325, 21.423], [8.897, 2.47, 13.248], [0.685, 7.336, 14.035], [3.244, 3.595, 13.786], [9.123, 10.678, 16.562], [7.062, 2.679, 15.751], [5.103, 5.395, 13.751], [7.615, 4.896, 14.406], [2.887, 5.862, 14.927], [9.943, 3.848, 11.73], [1.654, 9.57, 20.866], [5.3, 0.588, 15.923], [8.299, 2.063, 17.813], [6.14, 8.271, 19.883], [4.834, 2.801, 19.982], [3.88, 1.107, 17.85], [4.684, 5.718, 17.286], [0.859, 9.316, 15.336], [1.227, 3.254, 15.162], [5.168, 7.921, 17.789], [7.71, 10.107, 13.841], [5.321, 2.242, 13.792], [10.544, 8.94, 17.579], [6.738, 8.855, 16.125], [4.406, 3.036, 16.119], [7.012, 1.316, 12.174], [6.819, 4.268, 18.414], [10.336, 4.615, 22.02], [2.41, 1.422, 21.295], [6.386, 0.68, 18.503], [4.384, 9.156, 11.109], [10.183, 0.69, 14.405]]}, "run_times": ["melt and quench of 2 cells with the learned potential PET-MAD, 64 runs (174 atoms): 2,699 to 5,147 s each on 4 vCPUs (AMD EPYC, Intel Xeon).", "r²SCAN relaxation, 128 runs (174 atoms): 419 to 4,135 s each on 16 vCPUs (AMD EPYC, Intel Xeon).", "a step, with no result as it stopped with an error, 8 runs: 7 to 9 s each on 16 vCPUs (AMD EPYC, Intel Xeon)."]}